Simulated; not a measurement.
{"material": "amorphous SiO₂/largely crystalline HfO₂ with an oxide layer of 50% Nb and 50% Tm, at 10.9×10¹⁴ cations/cm²", "family": "thinner and thicker dipole layers between amorphous silica and largely crystalline hafnia", "design": {"dopant": "Nb", "codopant": "Tm", "share": 50, "cations": 12}, "added_cations_1e14_per_cm2": {"Nb": 5.44, "Tm": 5.44}, "method": "Learned potentials made this structure. NEP89 quenched the two films, and PET-MAD relaxed them, and then, with every mass set to 25 u, melted the middle of the stack at 5000 K, held it at 3200 K for 4.5 ps, cooled it to 1400 K in 9 ps and then to 100 K, and relaxed it. r²SCAN in our DFT code at 500 eV (PAW, Γ point, dipole correction) then relaxed it for up to 12 steps, towards 0.12 eV/Å. Atoms tagged 0 stayed where the potentials put them, and those tagged 2 moved as one body. The undoped stacks' and crystalline oxides' values were calculated beforehand in our DFT code, with the same PAW files. A threshold shift is the vacuum step of a blank, which is the same stack with a layer of HfO₂, less this stack's. The learned potential is poor for open 4f shells, so it melted Lu in place of Tm, and only the DFT relaxation tells the two apart. There Tm is trivalent, with its 4f electrons held in the core, so their levels are left out of the gap. The blank's layer has as many cations as this one. What HSE06 adds to the blank is taken from a blank with eight. No cell was tested for whether bonds still join the silica to the hafnia.", "check_against_measurements": "At this dose the method failed its check. With La, Al and Y, mean shifts from the blank were 0.37 V off, where predicting no shift gives 0.29, though the three came out in the measured order. From the stack with no layer, which wasn't the check's zero, they were 0.20 V off. The measured values were interpolated or scaled from other doses, and the other elements and quantities are unchecked at this one. No measured shift was compared for Nb. No measured shift was compared for Tm.", "limits": "There is no silicon channel, gate metal or fixed charge, and the layer was put at the interface by hand. The potentials have no explicit long-range electrostatics. PET-MAD's energies favour large dipoles more than r²SCAN's do, so it probably exaggerates differences between layers. The slab's free faces can set its gap. The melt's height is fixed by an assumed volume for each oxide, which the added thickness mostly repeats.", "note": "This is one small glass. Its step scatters from glass to glass by 0.6 to 1.2 V, depending on the layer, so only the mean of many is a prediction. A state's shares are as our DFT code divides it among the atoms, and another division would give other shares.", "caution": "Some of these results are doubtful; see the notes after them.", "zero_of_the_shifts": "The blank only adds HfO₂ to HfO₂, which should shift nothing, yet its vacuum step lies 0.41 ± 0.05 V from that of the stack with no layer, for an unknown cause. So the zero of these shifts is unsure by about that much, and those from the blank were mostly more negative than the measured ones. This layer's mean shift is negative from the blank and positive from the stack with no layer, so the calculation doesn't show which way it moves a threshold.", "threshold_shift_of_all_cells_V": {"mean": -0.107, "standard_error": 0.078, "cells": 128, "mean_from_the_stack_with_no_layer": 0.303}, "r2SCAN": {"vacuum_step_hafnia_less_silica_eV": -2.195, "slab_gap_eV": 3.437, "highest_filled_state_shares": {"O": 0.96, "Si": 0.0, "Hf": 0.04, "Tm": 0.0, "Nb": 0.01}, "lowest_empty_state_shares": {"O": 0.38, "Si": 0.0, "Hf": 0.22, "Tm": 0.01, "Nb": 0.39}, "threshold_shift_V": 0.452, "largest_force_left_eV_per_angstrom": 0.084, "dopants": {"Nb": {"effective_coordination_number": 4.25, "oxygen_bond_angstrom": 1.904, "share_of_its_oxygens_on_Si": 0.29, "share_of_its_oxygens_on_Hf": 0.36}, "Tm": {"effective_coordination_number": 5.5, "oxygen_bond_angstrom": 2.224, "share_of_its_oxygens_on_Si": 0.39, "share_of_its_oxygens_on_Hf": 0.29}}, "Si_O_Si_bridges": 40, "oxygens_on_one_Si": 16, "O_O_bonds": 0}, "structure_from_the_learned_potentials": {"cell_angstrom": [10.5, 10.5, 31.0], "elements": "O O O O Si O O Si Si Si O O Si O O O O Si Si O O O O O Si Si O Si O O O O O Si Si Si O Si Si Si Si O O O O O O Si O O O O O O O O O O Si Si Si O O Si O O Si O O O Si O O O O O Hf O O Hf O O O O Hf O O O O O O O Hf O Hf O Hf O O Hf O O Hf Hf Hf Hf O Hf Hf O O Hf O O Hf O O O O O O Hf Hf O Hf O O O O O Hf Hf Hf O O Hf O Hf O O Hf O O O O O Tm Tm Nb O O O O O O O Nb O O O O Tm O O Tm Tm O O O O O O Nb O Tm O Nb Nb O Nb", "tags": "101101000001100010010001011001010111111110001101100101011110111010010001211112222122122111112211122211121112211212122121211121121212222212211222111111111111111111111111111111111111", "positions_angstrom": [[1.622, 9.757, 10.194], [8.428, 9.501, 7.468], [1.209, 2.504, 9.683], [0.024, 5.936, 13.277], [6.46, 1.243, 5.991], [7.905, 7.142, 12.164], [7.334, 5.438, 5.708], [0.918, 10.482, 6.505], [5.293, 10.36, 8.236], [8.407, 6.592, 6.167], [3.147, 2.494, 6.074], [8.79, 4.585, 11.859], [6.981, 8.286, 11.272], [2.041, 4.934, 6.044], [6.105, 4.55, 7.958], [6.341, 0.931, 7.584], [5.267, 0.092, 9.812], [0.314, 2.493, 8.318], [7.405, 8.448, 8.163], [0.539, 8.645, 12.294], [0.814, 1.424, 7.228], [8.409, 8.034, 5.336], [5.873, 8.886, 7.775], [4.469, 5.349, 9.987], [0.693, 5.272, 6.912], [1.366, 9.158, 15.648], [0.556, 7.875, 15.09], [3.574, 0.929, 6.12], [9.287, 2.164, 8.711], [5.234, 2.775, 9.849], [3.861, 0.274, 7.595], [3.177, 8.954, 12.348], [2.281, 0.068, 5.607], [0.349, 9.416, 9.232], [9.609, 3.214, 16.864], [10.381, 4.949, 11.992], [3.934, 6.252, 12.555], [0.87, 6.683, 9.65], [9.0, 1.283, 10.054], [7.595, 5.491, 12.446], [1.866, 8.666, 11.396], [7.872, 6.982, 7.659], [10.147, 10.115, 5.557], [5.003, 0.852, 5.321], [7.039, 9.627, 12.143], [10.321, 7.912, 9.502], [0.218, 3.897, 7.577], [5.818, 1.429, 10.561], [2.044, 1.362, 11.994], [9.927, 5.966, 6.141], [1.153, 6.205, 8.14], [5.533, 7.598, 11.08], [7.592, 0.254, 5.331], [2.117, 7.268, 10.533], [3.555, 4.084, 8.085], [7.448, 1.426, 10.506], [6.434, 0.491, 18.533], [6.23, 5.148, 11.698], [0.935, 2.264, 11.304], [6.264, 4.364, 6.326], [4.96, 6.093, 11.323], [9.593, 10.342, 9.633], [0.197, 5.525, 10.517], [4.898, 4.13, 8.998], [9.885, 1.717, 11.339], [6.743, 2.852, 5.876], [3.355, 4.049, 6.459], [0.836, 3.659, 12.16], [0.94, 9.397, 7.709], [4.732, 4.597, 5.771], [8.635, 9.6, 5.858], [7.544, 8.488, 9.775], [4.545, 9.543, 23.863], [8.994, 7.617, 22.07], [10.253, 9.421, 19.434], [2.538, 10.486, 19.552], [7.382, 3.505, 15.06], [7.314, 0.796, 25.623], [2.016, 9.541, 23.657], [0.774, 2.543, 25.245], [7.313, 7.799, 25.635], [8.206, 2.344, 16.634], [7.313, 4.292, 25.629], [4.87, 4.297, 25.672], [6.052, 4.093, 18.422], [4.87, 7.791, 25.674], [4.549, 2.545, 23.858], [3.806, 8.165, 22.108], [0.844, 0.332, 21.609], [8.758, 0.695, 22.075], [8.816, 4.753, 21.956], [7.433, 7.38, 17.911], [6.018, 2.544, 25.252], [9.792, 9.542, 23.866], [4.963, 2.604, 21.646], [0.98, 8.081, 21.374], [9.618, 3.9, 20.108], [4.872, 0.796, 25.674], [7.265, 6.052, 23.674], [6.017, 9.543, 25.255], [0.639, 2.45, 19.774], [0.059, 1.895, 16.814], [0.183, 6.235, 21.883], [0.768, 6.044, 25.248], [0.753, 7.729, 18.864], [1.589, 2.349, 21.566], [5.81, 4.335, 21.993], [3.43, 7.793, 24.143], [6.013, 6.044, 25.255], [3.237, 3.509, 21.56], [2.808, 9.332, 14.88], [8.678, 7.795, 24.156], [3.356, 0.91, 22.044], [7.263, 9.545, 23.67], [7.065, 5.668, 21.461], [4.547, 6.045, 23.855], [10.126, 4.297, 25.676], [10.352, 6.088, 19.944], [2.067, 7.796, 25.621], [2.824, 1.387, 17.428], [9.794, 6.047, 23.862], [2.495, 9.567, 21.317], [9.656, 9.562, 21.416], [6.049, 7.329, 20.89], [3.433, 4.294, 24.14], [3.214, 2.064, 14.646], [10.404, 6.658, 17.326], [2.02, 2.546, 23.657], [7.566, 4.838, 19.682], [2.067, 4.29, 25.614], [5.75, 9.138, 21.81], [3.435, 0.794, 24.14], [8.681, 4.296, 24.155], [10.127, 0.795, 25.674], [9.796, 2.547, 23.862], [0.772, 9.541, 25.247], [2.692, 7.551, 19.279], [8.684, 0.795, 24.152], [2.067, 0.791, 25.611], [0.64, 4.192, 21.652], [4.668, 7.508, 19.169], [2.017, 6.05, 23.661], [10.124, 7.792, 25.679], [7.269, 2.549, 23.668], [8.432, 1.767, 14.195], [9.586, 4.25, 15.593], [0.858, 5.711, 15.334], [0.893, 0.668, 18.482], [6.838, 0.645, 13.523], [5.977, 0.761, 21.653], [9.633, 4.209, 18.11], [8.309, 9.822, 14.352], [5.381, 7.771, 14.635], [1.367, 9.144, 17.286], [0.413, 10.426, 15.18], [2.844, 6.511, 15.054], [9.203, 0.622, 15.648], [7.426, 5.15, 13.99], [7.602, 9.537, 20.604], [2.001, 4.167, 16.333], [5.002, 3.25, 16.842], [6.745, 8.733, 16.119], [5.764, 10.402, 14.752], [8.45, 10.075, 16.879], [3.433, 0.546, 13.212], [4.339, 0.081, 18.336], [4.916, 5.571, 18.813], [4.961, 8.661, 17.568], [8.331, 7.192, 15.491], [8.464, 2.221, 19.833], [6.114, 2.404, 14.106], [7.177, 4.782, 16.793], [8.505, 6.239, 17.047], [4.687, 9.439, 20.165], [9.567, 8.053, 13.565], [5.344, 1.151, 12.101], [3.232, 2.817, 16.279], [3.726, 7.608, 13.952], [5.596, 2.582, 19.75], [7.22, 0.871, 20.134]]}, "structure_after_r2SCAN": {"cell_angstrom": [10.5, 10.5, 31.0], "elements": "O O O O Si O O Si Si Si O O Si O O O O Si Si O O O O O Si Si O Si O O O O O Si Si Si O Si Si Si Si O O O O O O Si O O O O O O O O O O Si Si Si O O Si O O Si O O O Si O O O O O Hf O O Hf O O O O Hf O O O O O O O Hf O Hf O Hf O O Hf O O Hf Hf Hf Hf O Hf Hf O O Hf O O Hf O O O O O O Hf Hf O Hf O O O O O Hf Hf Hf O O Hf O Hf O O Hf O O O O O Tm Tm Nb O O O O O O O Nb O O O O Tm O O Tm Tm O O O O O O Nb O Tm O Nb Nb O Nb", "tags": "101101000001100010010001011001010111111110001101100101011110111010010001211112222122122111112211122211121112211212122121211121121212222212211222111111111111111111111111111111111111", "positions_angstrom": [[1.755, 9.734, 10.124], [8.428, 9.501, 7.468], [1.228, 2.498, 9.668], [0.197, 5.961, 13.208], [6.46, 1.243, 5.991], [8.039, 7.14, 12.094], [7.334, 5.438, 5.708], [0.918, 10.482, 6.505], [5.293, 10.36, 8.236], [8.407, 6.592, 6.167], [3.147, 2.494, 6.074], [8.915, 4.561, 11.873], [7.066, 8.283, 11.266], [2.041, 4.934, 6.044], [6.105, 4.55, 7.958], [6.341, 0.931, 7.584], [5.277, 0.1, 9.813], [0.314, 2.493, 8.318], [7.405, 8.448, 8.163], [0.709, 8.692, 12.238], [0.814, 1.424, 7.228], [8.409, 8.034, 5.336], [5.873, 8.886, 7.775], [4.498, 5.347, 9.994], [0.693, 5.272, 6.912], [1.634, 9.179, 15.495], [0.838, 7.898, 14.933], [3.574, 0.929, 6.12], [9.287, 2.164, 8.711], [5.256, 2.777, 9.856], [3.861, 0.274, 7.595], [3.346, 8.922, 12.265], [2.281, 0.068, 5.607], [0.418, 9.414, 9.247], [9.943, 3.221, 16.675], [10.503, 4.935, 11.969], [4.078, 6.192, 12.574], [0.935, 6.68, 9.65], [9.034, 1.278, 10.051], [7.714, 5.503, 12.384], [2.024, 8.656, 11.329], [7.872, 6.982, 7.659], [10.147, 10.115, 5.557], [5.003, 0.852, 5.321], [7.119, 9.609, 12.158], [10.39, 7.915, 9.554], [0.218, 3.897, 7.577], [5.854, 1.429, 10.557], [2.052, 1.31, 11.949], [9.927, 5.966, 6.141], [1.153, 6.205, 8.14], [5.624, 7.579, 11.097], [7.592, 0.254, 5.331], [2.217, 7.238, 10.495], [3.555, 4.084, 8.085], [7.483, 1.395, 10.51], [6.776, 0.465, 18.268], [6.37, 5.137, 11.608], [0.967, 2.25, 11.281], [6.264, 4.364, 6.326], [5.066, 6.062, 11.309], [9.674, 10.347, 9.663], [0.287, 5.492, 10.49], [4.898, 4.13, 8.998], [9.907, 1.742, 11.335], [6.743, 2.852, 5.876], [3.355, 4.049, 6.459], [0.94, 3.637, 12.152], [0.94, 9.397, 7.709], [4.732, 4.597, 5.771], [8.635, 9.6, 5.858], [7.592, 8.52, 9.766], [4.918, 9.528, 23.652], [9.34, 7.593, 21.862], [10.616, 9.404, 19.262], [2.91, 10.59, 19.368], [7.678, 3.508, 14.91], [7.687, 0.781, 25.412], [2.39, 9.526, 23.446], [1.147, 2.528, 25.034], [7.687, 7.784, 25.424], [8.54, 2.337, 16.487], [7.687, 4.277, 25.418], [5.244, 4.282, 25.461], [6.364, 4.098, 18.259], [5.244, 7.776, 25.463], [4.923, 2.53, 23.647], [4.18, 8.158, 21.896], [1.218, 0.316, 21.395], [9.139, 0.691, 21.885], [9.183, 4.732, 21.752], [7.805, 7.361, 17.854], [6.392, 2.528, 25.041], [10.166, 9.527, 23.655], [5.356, 2.584, 21.46], [1.333, 8.061, 21.199], [9.988, 3.89, 19.909], [5.245, 0.78, 25.463], [7.638, 6.037, 23.463], [6.391, 9.528, 25.044], [1.002, 2.47, 19.572], [0.394, 1.912, 16.639], [0.555, 6.214, 21.684], [1.142, 6.028, 25.037], [1.093, 7.73, 18.689], [1.976, 2.332, 21.344], [6.19, 4.332, 21.79], [3.804, 7.778, 23.932], [6.387, 6.029, 25.044], [3.625, 3.471, 21.314], [3.093, 9.385, 14.778], [9.051, 7.78, 23.946], [3.745, 0.883, 21.852], [7.637, 9.53, 23.459], [7.439, 5.674, 21.253], [4.921, 6.03, 23.644], [10.5, 4.282, 25.465], [10.715, 6.063, 19.752], [2.44, 7.781, 25.41], [3.11, 1.354, 17.176], [10.167, 6.032, 23.651], [2.866, 9.542, 21.076], [10.011, 9.559, 21.231], [6.423, 7.342, 20.721], [3.807, 4.279, 23.929], [3.487, 2.193, 14.446], [10.75, 6.651, 17.163], [2.394, 2.531, 23.446], [7.932, 4.828, 19.481], [2.441, 4.275, 25.403], [6.133, 9.174, 21.6], [3.809, 0.778, 23.929], [9.055, 4.28, 23.944], [10.5, 0.78, 25.464], [10.17, 2.532, 23.651], [1.146, 9.526, 25.036], [3.034, 7.654, 19.152], [9.058, 0.78, 23.941], [2.44, 0.776, 25.4], [1.019, 4.173, 21.475], [5.017, 7.506, 19.047], [2.391, 6.035, 23.45], [10.498, 7.776, 25.468], [7.643, 2.534, 23.457], [8.65, 1.734, 14.054], [9.888, 4.24, 15.4], [1.155, 5.746, 15.212], [1.22, 0.667, 18.29], [6.998, 0.655, 13.506], [6.372, 0.761, 21.457], [9.964, 4.235, 17.911], [8.509, 9.799, 14.318], [5.682, 7.842, 14.489], [1.675, 9.154, 17.129], [0.702, 10.452, 15.011], [3.158, 6.6, 15.091], [9.488, 0.629, 15.522], [7.532, 5.203, 13.937], [7.956, 9.552, 20.39], [2.275, 4.185, 16.244], [5.274, 3.244, 16.741], [7.106, 8.728, 16.013], [6.052, 10.473, 14.867], [8.878, 10.052, 16.797], [3.502, 0.542, 13.116], [4.658, 0.053, 18.073], [5.237, 5.562, 18.714], [5.318, 8.6, 17.424], [8.64, 7.154, 15.41], [8.854, 2.175, 19.578], [6.346, 2.441, 14.015], [7.493, 4.76, 16.664], [8.834, 6.2, 16.976], [5.045, 9.463, 19.967], [9.744, 8.05, 13.486], [5.418, 1.144, 12.108], [3.51, 2.848, 16.114], [4.001, 7.631, 13.893], [6.031, 2.543, 19.577], [7.558, 0.879, 19.858]]}, "notes_on_the_results": {"known_limit": "Where our DFT code holds a lanthanide's 4f shell in the core, it uses pslibrary's PAW files with an added f projector. That projector was set by agreement with VASP, so a repeat in VASP isn't wholly independent. "}, "run_times": ["melt and quench of 2 cells with the learned potential PET-MAD, 64 runs (180 atoms): 2,581 to 5,042 s each on 4 vCPUs (AMD EPYC, Intel Xeon).", "r²SCAN relaxation in our DFT code, 128 runs (180 atoms): 157 to 736 s each on 16 vCPUs (AMD EPYC, Intel Xeon).", "HSE06 single point in our DFT code, 4 runs (180 atoms): 952 to 1,019 s each on 16 vCPUs (AMD EPYC)."]}